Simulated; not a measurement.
{"formula": "Y2Pt4AuGe3", "space_group": "P-4m2", "property": "orbital make-up of the electronic states", "method": {"name": "r²SCAN, with Löwdin's projections of the states", "program": "our DFT code", "known_error": "In our tests on 61 crystals, our DFT code and VASP agreed within 0.05 eV on a centre and 1 point on a share nine times in ten, but another choice of orbitals often changes a share by 10 to 60% of itself, and typically moves a centre by 0.1 eV, or by 0.3 for an early metal's d and 0.7 for a metal's p."}, "notes": ["Our DFT code projects the states on free atoms' orbitals, made orthogonal by Löwdin's method, and our own script averages over energy, so counts and shares are approximate.", "A shell's centre is the mean energy of the middle 80% of its filled states, over all its element's atoms, and its marks are the means around their 10% and 90% points. Its count includes its share of the bonds, so a formally empty shell has one too.", "Energies are from the Fermi level, and states are counted down to −12 eV, or −17 for Y 4d, Ge 4s and Ge 4p. A shell may have gaps between its marks, so its centre is a mean and needn't be a level. Weight in a distant band can pull a mark far out, and the centre too.", "Densities of states are of both spins, and are converged to about 5%, except beside narrow peaks and in dips. Those at the Fermi level are averaged over about 0.1 eV, so beside a steep edge they take in its tail.", "The rest of the states lies in shells that aren't named, such as most elements' outer s, or in no orbital, as between the atoms. Most metals' empty p shells aren't projected on, so their neighbours' counts and shares take in part of that weight.", "The d shell of Y is wide enough to take in part of the neighbours' states, so its weight in the filled states and at the Fermi level can be too high.", "These states are calculated without spin–orbit coupling, which would split Au 5d and Pt 5d."], "structure": {"cell": {"a": 4.029, "c": 11.47}, "sites": [["Y", "2g", 0, 0.5, 0.2518], ["Pt", "1a", 0, 0, 0], ["Pt", "1b", 0.5, 0.5, 0], ["Pt", "2g", 0, 0.5, 0.6625], ["Au", "1c", 0.5, 0.5, 0.5], ["Ge", "1d", 0, 0, 0.5], ["Ge", "2g", 0, 0.5, 0.8687]], "relaxed_in": "r²SCAN", "starting_structure": "a calculated one from the Alexandria database"}, "values": {"filled_shells": {"Y 4d": {"electrons_per_atom": 2.0, "centre_eV": -3.09, "lower_mark_eV": -7.7, "upper_mark_eV": -0.4}, "Pt 5d": {"electrons_per_atom": 9.0, "centre_eV": -4.04, "lower_mark_eV": -6.2, "upper_mark_eV": -2.2}, "Au 5d": {"electrons_per_atom": 9.6, "centre_eV": -4.79, "lower_mark_eV": -6.1, "upper_mark_eV": -2.5}, "Ge 4s": {"electrons_per_atom": 1.5, "centre_eV": -9.49, "lower_mark_eV": -11.3, "upper_mark_eV": -2.6}, "Ge 4p": {"electrons_per_atom": 3.0, "centre_eV": -4.24, "lower_mark_eV": -6.9, "upper_mark_eV": -0.7}}, "states_at_the_fermi_level_per_eV_per_atom": 0.56, "mean_states_per_eV_per_atom_in_ranges_from_the_fermi_level": {"−1.5 to 0 eV": 0.43, "−0.3 to 0 eV": 0.47, "0 to 0.3 eV": 0.58, "0 to 1.5 eV": 0.41}, "shares_at_the_fermi_level_percent": {"Pt 5d": 30, "Ge 4p": 29, "Y 4d": 24, "Au 5d": 2, "Ge 4s": 2, "the rest": 13}, "states_at_the_fermi_level_per_eV_per_atom_of_its_element": {"Y 4d": 0.68, "Pt 5d": 0.42, "Au 5d": 0.14, "Ge 4s": 0.029, "Ge 4p": 0.55}}, "ground_state": {"method": "r²SCAN", "program": "our DFT code", "energy_above_hull_meV_per_atom": 68, "magnetic_order": "none"}, "notes_on_the_results": {"notes": ["Within 1.5 eV of the Fermi level the density of states, per eV and atom and averaged over about 0.1 eV, is highest (0.62) at +0.10 eV. It stays above half of that from −1.53 to +1.03 eV, which reaches beyond those 1.5 eV. Within 1.5 eV of the Fermi level it is lowest (0.23) at +1.45 eV."]}, "run_times": {"this_property": ["Our DFT code, r²SCAN single point with density of states (10 atoms, 243 k-points, 1,536-point k-mesh for the density of states): 55 s on 16 vCPUs (Intel Xeon)."]}}